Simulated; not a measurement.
{"formula": "La5Fe2", "space_group": "C2/c", "property": "relaxed structure and formation energy", "method": {"name": "r²SCAN", "program": "dft", "known_error": "On magnetic metals in our tests, it missed measured formation enthalpies by 0.08 eV per atom and volumes by 2% on average. Its competing phases and elements may have used any of our builds. Put on one zero, their energies agreed within 0.13 meV per atom in nine of ten, but about one magnetic run in fifty ended in another state."}, "notes": ["A learned potential took the relaxation's first steps, and DFT finished it. No distortion of lower symmetry was looked for, except any that an order of spins or orbitals brings, so the crystal may be unstable against one.", "The hull is built from a list of measured and predicted phases of these elements, in the same method. Most of those were relaxed by a learned potential and then loosely by DFT, which in a few left the potential's cell as it was.", "In our tests the cohesive energies of 22 transition metals missed by 0.4 eV per atom on average, and a compound carries its elements' errors in proportion.", "The states at the Fermi level are averaged over about 0.1 eV.", "A label such as La1 counts that element's sites, in the structure's order.", "Our list of phases has no other structure of this formula, so none was compared.", "r²SCAN puts the magnetic metals Cr, Fe and Co too low in energy beside many of their compounds, so one that has been made can seem unstable, most of all where that element is among its competing phases. In our tests, the formation energies of CoSb, Co₂P, Zr₂Co, HfCo₂, FeGe, FeSi and Cr₃Si lay about 0.1 to 0.2 eV per atom above measured ones, but those of Pt's alloys with Cr or Fe (CrPt₃, FePt, FePt₃ and Fe₃Pt) lay about as far below.", "r²SCAN can give a metal moments that are too large, or that the real one lacks, and can choose the wrong order."], "values": {"formation_energy_eV_per_atom": 0.183, "energy_above_hull_meV_per_atom": 183, "cohesive_energy_eV_per_atom": 3.96, "band_gap_eV": 0.0, "states_at_fermi_level_per_eV_per_atom": 1.12, "unenhanced_sommerfeld_coefficient_mJ_per_K2_per_mol_of_atoms": 2.63, "density_g_per_cm3": 6.46, "volume_Å3_per_atom": 29.6, "magnetic_order": "antiferromagnetic", "kind_of_order_is_decided_in_this_method": true, "net_moment_μB_per_formula_unit": 0.0, "dimensions_of_bonding": 3, "is_polar": false, "nearest_neighbours_Å": {"La–Fe": 2.53}, "neighbours": {"La1": "4 Fe (2 at 3.01 and 2 at 3.14 Å) and 8 La at 3.62 to 3.78 Å", "La2": "2 Fe at 2.53 and 3.07 Å (137° apart) and 9 La at 3.56 to 4.01 Å [1 more Fe at 3.52 Å]", "La3": "3 Fe (1 at 2.83, 1 at 3.23 and 1 at 3.27 Å) and 9 La at 3.60 to 3.87 Å", "Fe": "7 La (1 at 2.53 and 6 at 2.83 to 3.27 Å)"}, "lowest_mixture_of_other_formulas": [{"formula": "La", "share_of_atoms": 0.714}, {"formula": "Fe", "share_of_atoms": 0.286}], "energy_above_that_mixture_meV_per_atom": 183}, "structure": {"cell": {"a": 16.714, "b": 6.911, "c": 7.195, "beta": 94.39}, "sites": [["La", "4e", 0, 0.0842, 0.25], ["La", "8f", 0.092, 0.3721, 0.8913], ["La", "8f", 0.2171, 0.068, 0.3323], ["Fe", "8f", 0.1082, 0.2275, 0.5736]], "relaxed_in": "r²SCAN", "before_relaxation": {"source": "a guess, made by putting other elements into another crystal's structure, and relaxing or resizing it with learned potentials", "space_group": "C2/c", "cell": {"a": 16.743, "b": 6.874, "c": 7.027, "beta": 91.17}, "sites": [["La", "4e", 0, 0.0747, 0.25], ["La", "8f", 0.0937, 0.3697, 0.8802], ["La", "8f", 0.2132, 0.0817, 0.339], ["Fe", "8f", 0.1133, 0.2254, 0.576]]}}, "notes_on_the_results": {"notes": ["The formation energy is relative to double hcp La and ferromagnetic bcc Fe."]}, "run_times": {"relaxation_and_ground_state": ["The learned potential PET-OMat, first guess at the structure, which DFT may not use (14 atoms): 11 s on 4 vCPUs (AMD EPYC).", "r²SCAN single point, 3 runs (14 atoms): from 32 s (90 k-points, light settings) to 96 s (30 k-points, spin-polarised) on 4 vCPUs (Intel Xeon), summing to 2.7 min.", "r²SCAN single point, 26 runs (spin-polarised): from 18 s (14 atoms, 72 k-points, light settings) to 3.4 min (14 atoms, 216 k-points) on 16 vCPUs, summing to 27 min.", "r²SCAN relaxation, 3 runs (14 atoms, 120 k-points, spin-polarised): from 1.7 min (8 steps) to 3.4 min (7 steps) on 16 vCPUs (Intel Xeon), summing to 7.3 min.", "r²SCAN single point with band energies (14 atoms, 216 k-points, bands at 172 k-points, spin-polarised): 4.2 min on 16 vCPUs (Intel Xeon).", "Together these used 11 vCPU-hours."]}}